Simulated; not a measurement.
{"formula": "Mg2MnTe3", "space_group": "Cc", "property": "band gap", "method": {"name": "HSE06, without phonons or spin–orbit coupling, but for the values that name the coupling", "program": "dft", "known_error": "In our tests on eight chalcogenides of divalent manganese, HSE06 missed the measured gap by 0.3 eV on average, and was about 1 eV too narrow in the one oxide."}, "notes": ["Whether the gap is direct is judged in the zone of the magnetic cell, which is twice as large as the crystal's primitive cell and folds its bands.", "Excitations within a partly filled d shell can absorb light far below this gap.", "That is with the moments along c, and is only an estimate, since a magnet's band edges may be other states in the two methods.", "The remaining notes are on the crystal's structure and ground state.", "r²SCAN+rVV10 can choose the wrong magnetic order, or give one to a crystal that really has none."], "caution": "The crystal's structure or ground state is in some doubt; see the notes after the results.", "structure": {"cell": {"a": 7.832, "b": 13.558, "c": 7.817, "beta": 109.44}, "sites": [["Mg", "4a", 0, 0.0835, 0], ["Mg", "4a", -0.0004, 0.2514, 0.4998], ["Mn", "4a", 0.4997, 0.0822, 0.5], ["Te", "4a", 0.1217, 0.4197, 0.3702], ["Te", "4a", 0.1229, 0.2532, 0.8773], ["Te", "4a", 0.13, 0.0839, 0.3776]], "relaxed_in": "r²SCAN+rVV10", "starting_structure": "a calculated one from the Alexandria database"}, "values": {"band_gap_eV": 3.23, "gap_type": "indirect", "least_direct_gap_eV": 3.31, "band_gap_with_spin_orbit_eV": 3.04}, "ground_state": {"method": "r²SCAN+rVV10", "program": "dft", "energy_above_hull_meV_per_atom": 16, "band_gap_eV": 2.52, "band_gap_with_spin_orbit_eV": 2.33, "magnetic_order": "antiferromagnetic"}, "notes_on_the_results": {"notes": ["The gap with spin–orbit coupling is HSE06's, less the 0.19 eV that the coupling takes from the gap in r²SCAN+rVV10 on this structure.", "The remaining notes are on the crystal's structure and ground state.", "The ground state's band edges weren't searched for again with spin–orbit coupling, so its gap with that may be too wide."]}, "run_times": {"this_property": ["HSE06 single point with band energies (24 atoms, 12 k-points, bands at 9 k-points, spin-polarised): 4.3 min on 32 vCPUs (AMD EPYC)."]}}